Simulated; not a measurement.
{"formula": "Pd2Ag2Zn", "space_group": "I4/mmm", "property": "plasma frequency and Fermi velocity", "method": {"name": "r²SCAN", "program": "The DFT code and BoltzTraP2 26.3.1", "known_error": "In our tests on 28 metals, its plasma frequencies missed the measured ones by 13% in the median and were mostly too high, most of all in the magnets Fe and FeSn, at 1.7 and 2.6 times the measured."}, "notes": ["BoltzTraP2 interpolated the bands from 273 irreducible k-points. The sums over the Fermi surface are at 300 K, without spin–orbit coupling. The plasma frequency is Drude's, unscreened. All electrons are taken to have one mean free path λ, which isn't calculated. Correlations that make electrons heavier are left out."], "structure": {"cell": {"a": 2.934, "c": 17.934}, "sites": [["Pd", "4e", 0, 0, 0.4136], ["Ag", "4e", 0, 0, 0.1945], ["Zn", "2a", 0, 0, 0]], "relaxed_in": "r²SCAN", "starting_structure": "a calculated one from the Alexandria database"}, "values": {"plasma_frequency_eV": 6.92, "rms_fermi_velocity_1e5_m_per_s": 10.9, "resistivity_times_mean_free_path_1e-16_ohm_m2": 11.6, "lowest_plasma_frequency_eV": 6.84, "highest_plasma_frequency_eV": 7.09, "resistivity_times_mean_free_path_along_best_axis_1e-16_ohm_m2": 11.4, "resistivity_times_mean_free_path_along_worst_axis_1e-16_ohm_m2": 11.6}, "ground_state": {"method": "r²SCAN", "program": "dft", "energy_above_hull_meV_per_atom": 0, "magnetic_order": "none"}, "notes_on_the_results": {"notes": ["The plasma frequency is 6.84 eV in the ab plane and 7.09 along c, with a root mean square of 6.92. On their own k-mesh, these sums have 0.24 states per eV and atom at the Fermi level.", "The resistivity times λ is 11.6 × 10⁻¹⁶ Ω m² in the ab plane and 11.4 along c, with a harmonic mean of 11.6."]}, "run_times": {"this_property": ["r²SCAN single point with band energies, 3 runs (5 atoms, 675 k-points): from 11 s (bands at 106 k-points) to 21 s (bands at 320 k-points) on 4 vCPUs (AMD EPYC), summing to 47 s.", "BoltzTraP2, band interpolation and Boltzmann transport, 2 runs (5 atoms): 7 s (5 bands, 106 irreducible k-points) and 8 s (4 bands, 273 irreducible k-points) on 4 vCPUs (AMD EPYC).", "Together these used 4.1 vCPU-minutes."]}}